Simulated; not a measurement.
{"formula": "HfZrO4", "space_group": "P-1", "property": "a dopant's or impurity's charge states, levels and formation energy", "of": {"defect": "Ge on Hf's site"}, "series": ["Guests on Hf's site in HfZrO4 (P-1)", "Ge on Hf's site in different crystals"], "results": {"r²SCAN": {"method": {"name": "r²SCAN supercell at one k-point, searched from several starting structures in PBEsol, corrected for its size, and set against HSE06's band edges, with the energies of the states that are stable or nearly so from a larger supercell of 144 atoms", "program": "VASP 6.6.1 for the supercells and the alignment of the band edges, and our DFT code for the host's permittivities, gap in HSE06 and competing phases, with our own scripts for the search, the relaxations and the size correction", "known_error": "As it's run here, against 16 measured levels of s and p elements on a site (12 in Si or Ge), this method was 0.09 eV off on average, or 7% of the gap (34% at worst), where guessing mid-gap is 31% off. That passed our mark. It gave no value for 2 more. The tests of the method as it's run here weren't blind: the calculation, and our rules for which values count, were refined after results on those cases had been seen, though nothing was fitted to them. Localised holes have come out as much as 0.8 eV too deep, which for Zn in Ga₂O₃ was 108% of the measured depth. Formation energies were checked only for 8 interstitial 3d metals in Si, and were 0.43 eV (16%) from measured ones on average, and mostly too low.", "formation_energies": "They are VASP's, all lowered by 0.23 eV, which is our DFT code's difference from it on single points at a charge of 0, each with its own elements. That is because VASP's PAW files here are lighter."}, "values": {"host_band_gap_in_HSE06_eV": 5.38, "stable_charges": [2, 1, 0, -2], "transition_levels": [{"charges": "+2/+1", "above_valence_band_eV": null, "below_conduction_band_eV": null}, {"charges": "+1/0", "rests_on": "the carrier's orbital in the distorted cell without it, which avoids self-interaction", "above_valence_band_eV": 0.83, "below_conduction_band_eV": 4.55, "kind": "hole localised at the defect"}, {"charges": "0/-2", "above_valence_band_eV": 3.73, "below_conduction_band_eV": 1.65}], "formation_energy_with_fermi_level_at_valence_band_top_eV": {"+2": -0.06, "+1": 0.56, "0": 1.4, "-1": 5.35, "-2": 8.85}, "formation_energy_with_fermi_level_in_mid_gap_eV": 1.4, "growth_for_these_energies": {"favours_the_defect": "most", "chemical_potentials_from_elements_at_0_K_eV": {"Ge": -3.41, "Hf": -9.21}, "in_equilibrium_with": ["solid Zr₃GeO₈ (structure from our own calculations)", "solid ZrO₂ from the Materials Project", "solid HfO₂ from the Materials Project"]}, "unpaired_electrons": {"+2": 0, "+1": 1, "0": 0, "-2": 0}, "capture_of_a_carrier": {"charge_before": -2, "captures": "hole", "zero_phonon_line_eV": 3.51, "relaxation_energy_eV": 1.06, "mean_phonon_energy_meV": 66, "huang_rhys_factor": 16.0, "classical_barrier_to_nonradiative_capture_eV": 1.42, "emission_peak_if_radiative_eV": 2.45, "emission_width_at_300_K_eV": 0.67}, "further_charges_may_be_stable": true}, "bader_charges": {"method": "Bader's partition of r²SCAN's density in our DFT code, on VASP's structures and spins, in units of e. They are usually much smaller than formal charges.", "by_the_cell's_charge": {"+2": {"guest": 2.47, "atom_that_it_replaces": 2.73, "nearest_neighbours": [{"element": "O", "count": 5, "mean_charge": -1.33, "in_the_perfect_crystal": -1.36}]}, "0": {"guest": 2.49, "atom_that_it_replaces": 2.73, "nearest_neighbours": [{"element": "O", "count": 6, "mean_charge": -1.33, "in_the_perfect_crystal": -1.35}]}, "−2": {"guest": 1.42, "atom_that_it_replaces": 2.73, "nearest_neighbours": [{"element": "O", "count": 3, "mean_charge": -1.32, "in_the_perfect_crystal": -1.33}]}}}, "second_code": {"method": "Our DFT code repeated the stable states in r²SCAN as single points on VASP's structures and spins, with its own PAW files and its own energies of the elements. It then searched each for a lower electronic state, with the spin free and the atoms held. The structures, the band edges, any change in a larger supercell and any hydrogen-like estimate are taken from the first calculation, so those aren't checked. For a localised carrier only the closed shell at its structure was repeated, since its energy is taken from that.", "levels_above_valence_band": {"(+1/0)": {"VASP_eV": 0.83, "dft_eV": 0.84, "difference_as_percent_of_the_gap": 0.1}, "(0/−2)": {"VASP_eV": 3.73, "dft_eV": 3.77, "difference_as_percent_of_the_gap": 0.9}}, "formation_energy_from_the_elements_in_mid_gap": {"VASP_eV": 7.43, "dft_eV": 7.2, "difference_as_percent": -3.2}, "search_by_charge": {"+2": "It found no state more than 0.05 eV lower.", "0": "It found no state more than 0.05 eV lower.", "−2": "It found no state more than 0.05 eV lower."}}, "g0w0": {"method": "Our DFT code ran G₀W₀ from r²SCAN, without spin–orbit coupling, on the host's own cell, with a k-mesh of 3×3×3, and on the defect's closed shells, with the supercell's 72 sites and one k-point. A closed shell's quasiparticle gives the level with the atoms held, and our own code corrects that for the cell's size, taking its charge as a point. VASP's energy of the relaxation that follows is added where an electron leaves, and subtracted where one arrives. A level that takes several electrons at once is the mean of its steps. These levels weren't converged in the cell's size or checked against measurements, and a d or f level can depend strongly on the functional from which G₀W₀ starts.", "host's_gap_eV": 5.74, "levels": {"(0/−2)": {"r²SCAN's_level_as_percent_of_HSE06's_gap": 69, "G₀W₀'s_level_above_its_valence_band_eV": 3.93, "as_percent_of_its_gap": 69, "steps": [{"from_charge": 0, "to_charge": -1, "G₀W₀'s_level_with_the_atoms_held_eV": 5.56, "r²SCAN's_relaxation_energy_eV": 1.25}, {"from_charge": -2, "to_charge": -1, "G₀W₀'s_level_with_the_atoms_held_eV": 2.5, "r²SCAN's_relaxation_energy_eV": 1.05, "change_in_a_larger_supercell_eV": -0.01}]}}}}, "HSE06": {"method": {"name": "HSE06 supercell at one k-point, with the atoms relaxed from where r²SCAN left them after a search in PBEsol, and corrected for its size, with r²SCAN's changes of energy in a larger supercell of 144 atoms", "program": "Our DFT code, after the semilocal runs in VASP 6.6.1, with our own scripts for the search, the relaxations and the size correction", "known_error": "As it's run here, against 18 measured levels of s and p elements on a site (13 in Si or Ge), this method was 0.08 eV off on average, or 9% of the gap (36% at worst), and mostly too high, where guessing mid-gap is 32% off. That passed our mark. The tests of the method as it's run here weren't blind: the calculation, and our rules for which values count, were refined after results on those cases had been seen, though nothing was fitted to them. It usually binds a localised hole less deeply than the study in r²SCAN does."}, "values": {"host_band_gap_eV": 5.45, "stable_charges": [2, 0, -2], "transition_levels": [{"charges": "+2/0", "above_valence_band_eV": 0.95, "below_conduction_band_eV": 4.5}, {"charges": "0/-2", "above_valence_band_eV": 3.81, "below_conduction_band_eV": 1.64}], "further_charges_may_be_stable": true}}, "DD-RSH-CAM": {"method": {"name": "DD-RSH-CAM supercell at one k-point, with the atoms relaxed from where r²SCAN left them after a search in PBEsol, and corrected for its size, with r²SCAN's changes of energy in a larger supercell of 144 atoms", "program": "Our DFT code, after the semilocal runs in VASP 6.6.1, with our own scripts for the search, the relaxations and the size correction", "known_error": "As it's run here, against 16 measured levels of s and p elements on a site (13 in Si or Ge), this method was 0.10 eV off on average, or 10% of the gap (42% at worst), and mostly too high, where guessing mid-gap is 31% off. That passed our mark. It gave no value for 2 more. The tests of the method as it's run here weren't blind: the calculation, and our rules for which values count, were refined after results on those cases had been seen, though nothing was fitted to them. Localised holes have come out over 1 eV too deep, which for Li in MgO is over 150% of the measured depth."}, "values": {"host_band_gap_eV": 6.53, "stable_charges": [2, 0, -2], "transition_levels": [{"charges": "+2/0", "above_valence_band_eV": 1.68, "below_conduction_band_eV": 4.84}, {"charges": "0/-2", "above_valence_band_eV": 4.56, "below_conduction_band_eV": 1.97}], "further_charges_may_be_stable": true}}}, "formation_energy_from_the_elements_in_mid_gap": {"about": "The guest comes from its element at 0 K, and any atom that it replaces returns to its own, so no compound limits their chemical potentials. The Fermi level is in the middle of HSE06's gap, and each method has its own lowest charge there. The elements have r²SCAN's structures and magnetic orders in each method, but for weak moments and moves worth under 0.05 eV, and any change that r²SCAN found in a larger supercell is added in each. Unless it's noted otherwise, the r²SCAN and rev-vdW-DF2 values are VASP's, shifted by our DFT code's difference from it on single points in r²SCAN. The HSE06 value comes from the same code and supercells as its levels, with no dispersion forces. The rev-vdW-DF2 value comes from single points in VASP on r²SCAN's structures and spins, at each charge within 0.5 eV of the lowest in r²SCAN. HSE06's and rev-vdW-DF2's formation energies haven't been checked against measurements. HSE06's value rests on elemental Hf, and a hybrid is poorly suited to a metal with partly filled d bands. The shift of VASP's values is 0.23 eV downwards.", "r²SCAN": {"program": "VASP, shifted towards our DFT code", "charge": 0, "energy_eV": 7.2}, "HSE06": {"program": "our DFT code", "charge": 0, "energy_eV": 7.11, "by_charge_with_fermi_level_at_valence_band_top_eV": {"+2": 5.22, "0": 7.11, "−2": 14.73}}, "rev-vdW-DF2": {"program": "VASP, shifted towards our DFT code", "charge": 0, "energy_eV": 6.81}, "agreement": {"on_the_sign": "they agree", "spread_eV": 0.39, "spread_as_percent_of_the_mean_size": 6}}, "explaining_quantities": {"about": "These are for the first supercell, and the charges that came out stable, except those whose energy is only an estimate. Each functional relaxes from the last one's structure, and stops once it's predicted to gain under 8 meV more (16 in r²SCAN, after its first step), so distances may be a few hundredths of an Å off its own minimum, or still the last one's. One k-point can split bonds that should be equal, by as much as 6% for a soft centre in a narrow gap, and so a splitting of that size doesn't show a real distortion. A guest's move off its site may be false too. Orbitals are Kohn–Sham ones at the supercell's one k-point, which misses the band edges, and count from that functional's own valence-band top with no correction for the cell's charge, so they aren't transition levels. The nearest atoms needn't all be bonded.", "host_band_edges_on_r²SCAN's_structure_with_the_mean_potentials_aligned": {"r²SCAN": {"valence_band_top_eV": 0.0, "conduction_band_bottom_eV": 4.29}, "HSE06": {"valence_band_top_eV": -0.7, "conduction_band_bottom_eV": 4.68}}, "host_static_permittivity_in_r²SCAN_principal_values": [15.5, 19.6, 21.4], "r²SCAN": {"moments_and_shares": "within VASP's atomic spheres", "nearest_atoms_of_the_replaced_atom_Å": {"O": [2.04, 2.05, 2.13, 2.14, 2.15, 2.23, 2.25]}, "by_charge": {"+2": {"nearest_atoms_Å": {"O": [1.84, 1.84, 1.85, 1.89, 2.18, 2.58], "Zr": [3.26]}, "guest_off_its_site_Å": 0.25, "largest_move_of_a_host_atom_Å": 1.09, "the_cell's_moment_μB": 0, "highest_filled_orbital": {"eV": -0.07, "percent_on_the_guest": 0}, "lowest_empty_orbital": {"eV": 3.71, "percent_on_the_guest": 0}}, "+1": {"nearest_atoms_Å": {"O": [1.86, 1.9, 1.92, 1.92, 1.99, 2.14, 2.88]}, "guest_off_its_site_Å": 0.24, "largest_move_of_a_host_atom_Å": 0.47, "percent_of_the_trapped_carrier_on_the_guest": 0}, "0": {"nearest_atoms_Å": {"O": [1.87, 1.9, 1.94, 1.95, 1.99, 2.16, 2.85]}, "guest_off_its_site_Å": 0.23, "largest_move_of_a_host_atom_Å": 0.39, "the_cell's_moment_μB": 0, "highest_filled_orbital": {"eV": -0.01, "percent_on_the_guest": 0}, "lowest_empty_orbital": {"eV": 4.08, "percent_on_the_guest": 20}}, "-2": {"nearest_atoms_Å": {"O": [1.95, 2.0, 2.09, 2.49, 2.52, 2.57, 2.67]}, "guest_off_its_site_Å": 0.25, "largest_move_of_a_host_atom_Å": 0.28, "the_cell's_moment_μB": 0, "highest_filled_orbital": {"eV": 2.05, "percent_on_the_guest": 40}, "lowest_empty_orbital": {"eV": 4.53, "percent_on_the_guest": 0}}}}, "HSE06": {"moments_and_shares": "Hirshfeld's and Voronoi's, in our DFT code", "nearest_atoms_of_the_replaced_atom_Å": {"O": [2.05, 2.06, 2.14, 2.14, 2.16, 2.24, 2.25]}, "by_charge": {"+2": {"nearest_atoms_Å": {"O": [1.81, 1.82, 1.85, 2.21, 2.67], "Zr": [3.26]}, "guest_off_its_site_Å": 0.26, "largest_move_of_a_host_atom_Å": 1.12, "the_cell's_moment_μB": 0, "highest_filled_orbital": {"eV": -0.08, "percent_on_the_guest": 0}, "lowest_empty_orbital": {"eV": 5.51, "percent_on_the_guest": 2}}, "0": {"nearest_atoms_Å": {"O": [1.85, 1.89, 1.92, 1.93, 1.97, 2.18, 2.86]}, "guest_off_its_site_Å": 0.22, "largest_move_of_a_host_atom_Å": 0.4, "the_cell's_moment_μB": 0, "highest_filled_orbital": {"eV": -0.02, "percent_on_the_guest": 0}, "lowest_empty_orbital": {"eV": 5.34, "percent_on_the_guest": 12}}, "-2": {"nearest_atoms_Å": {"O": [1.94, 1.98, 2.05, 2.55, 2.58, 2.59, 2.68]}, "guest_off_its_site_Å": 0.28, "largest_move_of_a_host_atom_Å": 0.28, "the_cell's_moment_μB": 0, "highest_filled_orbital": {"eV": 2.43, "percent_on_the_guest": 40}, "lowest_empty_orbital": {"eV": 5.71, "percent_on_the_guest": 0}}}}, "DD-RSH-CAM": {"moments_and_shares": "Hirshfeld's and Voronoi's, in our DFT code", "nearest_atoms_of_the_replaced_atom_Å": {"O": [2.05, 2.06, 2.13, 2.14, 2.15, 2.26, 2.26]}, "by_charge": {"+2": {"nearest_atoms_Å": {"O": [1.81, 1.84, 2.25, 2.73], "Zr": [3.26]}, "guest_off_its_site_Å": 0.25, "largest_move_of_a_host_atom_Å": 1.12, "the_cell's_moment_μB": 0, "highest_filled_orbital": {"eV": -0.09, "percent_on_the_guest": 0}, "lowest_empty_orbital": {"eV": 6.67, "percent_on_the_guest": 5}}, "0": {"nearest_atoms_Å": {"O": [1.85, 1.86, 1.9, 1.91, 1.95, 2.28, 2.88]}, "guest_off_its_site_Å": 0.2, "largest_move_of_a_host_atom_Å": 0.44, "the_cell's_moment_μB": 0, "highest_filled_orbital": {"eV": -0.04, "percent_on_the_guest": 0}, "lowest_empty_orbital": {"eV": 6.51, "percent_on_the_guest": 11}}, "-2": {"nearest_atoms_Å": {"O": [1.91, 1.93, 1.99, 2.64, 2.64, 2.67, 2.73]}, "guest_off_its_site_Å": 0.34, "largest_move_of_a_host_atom_Å": 0.31, "the_cell's_moment_μB": 0, "highest_filled_orbital": {"eV": 2.83, "percent_on_the_guest": 44}, "lowest_empty_orbital": {"eV": 6.79, "percent_on_the_guest": 0}}}}}, "structure": {"host": {"relaxed_in": "r²SCAN", "relaxed_by": "our DFT code", "cell": {"a": 5.133, "b": 5.204, "c": 5.312, "alpha": 89.89, "beta": 80.57, "gamma": 89.85}, "sites": [["Hf", "2i", 0.2229, 0.4587, 0.2084], ["Zr", "2i", 0.2246, 0.0427, 0.7095], ["O", "2i", 0.0505, 0.7554, 0.9784], ["O", "2i", 0.052, 0.7403, 0.4782], ["O", "2i", 0.4289, 0.167, 0.3435], ["O", "2i", 0.4318, 0.3345, 0.8447]], "starting_structure": "an ordered model of a disordered alloy, made by putting other elements into a structure from the Materials Project or the Crystallography Open Database and relaxing it with the learned potential PET-OMat"}, "defect_in_r²SCAN": {"supercell_vectors_Å": [[-6.006, 5.199, -5.218], [-6.042, -5.209, -5.214], [-3.35, 0.023, 10.493]], "the_16_nearest_atoms_from_the_guest_by_charge_Å": {"+2": [["O", 1.06, -1.43, 0.45], ["O", 1.44, 0.9, -0.72], ["O", -0.64, 1.35, 1.09], ["O", -1.19, -0.92, -1.14], ["O", -1.19, -1.05, 1.49], ["O", -1.21, 1.69, -1.52], ["Zr", 0.4, -2.15, 2.42], ["O", 0.57, -0.51, -3.22], ["Zr", -2.25, -2.56, 0.26], ["Hf", -1.82, 0.43, 2.87], ["Zr", -2.23, 2.61, 0.15], ["O", 2.11, 1.87, 1.97], ["O", 1.62, -0.64, 3.11], ["Hf", 2.46, 0.47, -2.55], ["Hf", -2.66, 0.52, -2.42], ["Zr", -0.56, -2.27, -2.83]], "+1": [["O", 1.56, 1.02, -0.12], ["O", 0.84, -1.45, 0.9], ["O", 0.63, -0.66, -1.68], ["O", -0.8, 0.97, 1.46], ["O", -1.56, -1.07, -0.62], ["O", -1.15, 1.48, -1.03], ["O", -1.51, -1.3, 2.09], ["Hf", 2.39, 0.38, -2.03], ["Zr", -0.55, -2.23, -2.39], ["Hf", -2.75, 0.4, -1.97], ["Zr", -2.31, 2.49, 0.63], ["O", 1.19, 1.89, -2.72], ["Zr", 0.34, -2.22, 2.85], ["Zr", -2.37, -2.68, 0.62], ["O", 3.43, -1.15, -0.8], ["O", -3.55, 1.06, -0.12]], "0": [["O", 1.55, 1.02, -0.15], ["O", 0.9, -1.44, 0.86], ["O", 0.64, -0.67, -1.7], ["O", -0.75, 1.1, 1.43], ["O", -1.55, -1.06, -0.65], ["O", -1.17, 1.47, -1.07], ["O", -1.44, -1.33, 2.07], ["Hf", 2.38, 0.37, -2.05], ["Zr", -0.55, -2.22, -2.4], ["Zr", -2.3, 2.47, 0.6], ["Hf", -2.78, 0.4, -2.0], ["O", 1.18, 1.86, -2.75], ["Zr", -2.32, -2.64, 0.66], ["Zr", 0.28, -2.2, 2.82], ["O", 3.43, -1.16, -0.81], ["O", -3.57, 1.05, -0.15]], "-2": [["O", 1.64, 1.03, -0.23], ["O", 0.96, -1.57, 0.8], ["O", 0.56, -0.68, -1.89], ["O", -0.96, 1.59, 1.66], ["O", -1.46, 1.67, -1.21], ["O", -2.0, -1.23, -1.06], ["O", -1.5, -1.15, 1.89], ["Hf", 2.26, 0.42, -2.13], ["Zr", -0.71, -2.14, -2.53], ["Zr", 0.21, -2.14, 2.69], ["Zr", -2.42, -2.54, 0.5], ["Zr", -2.43, 2.56, 0.52], ["O", 1.07, 1.94, -2.81], ["Hf", -2.89, 0.42, -2.08], ["O", 3.35, -1.12, -0.91], ["O", 1.97, 1.96, 2.42]]}}}, "notes": {"on all the methods": ["Charges from +2 to −2 were calculated, in a supercell of 72 atoms whose images lie 9.5 Å apart. There, at one mean-value k-point, away from Γ, VASP relaxed 77 defect structures with PBEsol, and then, with r²SCAN, the best at each charge that the defect held. A relaxation stops, often at its first step in the second functional, once it is predicted to gain under 4 meV more in the first or 8 meV in the second (16 after its first step), and that gain is counted. One that runs out of steps may have up to 50 meV left. The size correction (after Kumagai and Oba) uses a static permittivity of 16 to 21 by axis. Of the structures in PBEsol, 24 began from random distortions, at charges of +2, 0, −1 and −2, and nine of these came to no usable end. Where PBEsol left other forms near the best there, the lowest few were relaxed in r²SCAN too. Last, four in PBEsol began from the best structure of a nearby charge. That stage, with its finds carried to nearby charges, lowered the first supercell's own state by 0.08 eV at +2. Since the first supercell's size can decide between close structures, one more of them, at a charge of +2, was relaxed in r²SCAN in a larger one too. No clearly lower state came of that.", "The search didn't go past a charge of +2, at which two O are bonded to each other. Such a state can often take a further hole, so a higher charge may be stable.", "An electron that might trap itself beside it wasn't sought.", "This Ge has no valence electron left to give once the defect's charge is 0, so at +2 the further holes are on the host's atoms.", "Only the nearest neighbours are listed, so longer bonds may be left out.", "Every value leaves out spin–orbit coupling, which in r²SCAN hardly changes the host's gap.", "The host was relaxed with its symmetry kept. On a coarser k-mesh that both codes took, VASP's gap with the supercell's PAW files differs from our DFT code's in HSE06 by −0.027 eV (−0.5%), and in DD-RSH-CAM by −0.047 eV (−0.7%). The conduction-band bottom is set by our DFT code's gap, so depths below it from VASP's cells would change by as much against VASP's own.", "DD-RSH-CAM's share of exact exchange comes from the electronic permittivity in r²SCAN, and wasn't made self-consistent. Fitted to the screening in the random-phase approximation on r²SCAN's bands, its inverse range is 1.49 Å⁻¹.", "The search can still miss a lower structure. In 91 settled defects of a random sample, twelve further random starting structures at each charge that they held lowered the least energy at some Fermi level by over 0.1 eV in 11, in r²SCAN's first supercell. The median of those falls was 0.4 eV (17% of the gap), and the largest 1.9 eV. Counting unstable charges too, 27 of 424 states fell by over 0.1 eV. This record's values include no such further random structures.", "At a charge of +2, the stage with random starts replaced the search's earlier state, for a gain of under 0.5 eV. That earlier state may not have gone on to any larger supercell or hybrid, where it could be the lower. ", "To scale any error here, 0.1 eV is 1.9% of this crystal's gap in HSE06. The tests and other runs of ours that the methods' notes cite mostly used earlier builds of the programs."], "on r²SCAN": ["Aligned by the mean electrostatic potential, HSE06's valence-band top lies 0.70 eV below r²SCAN's, and its conduction-band bottom 0.39 eV above r²SCAN's, whose gap is 4.29 eV with the supercell's settings. Unless it is said below, a deep level stays put while those edges move, so its depth changes by that edge's shift.", "With r²SCAN, VASP also relaxed the states that are stable or nearly so in a larger supercell, of 144 atoms whose images lie 12.4 Å apart, and corrected them likewise. That changed their energies by +0.12 eV at +2, −0.01 eV at +1 with the hole trapped, +0.02 eV at 0, +0.02 eV at −1 and +0.01 eV at −2. The results include those changes, while the structures and the relaxation that follows a capture are the first cell's. Any other charge takes the change of the nearest one that was repeated without a trapped carrier. Counting from the valence-band top, the first cell alone gave (+2/+1) at 0.75 eV; (+1/0) at 0.80 eV; (0/−2) at 3.73 eV.", "The level (+2/+1) isn't settled, since if the localised hole comes out too deep, it comes out too near the valence band. The crossing (+2/0) doesn't depend on that, and lies 0.73 eV above the valence-band top. At the level (+1/0) the hole is localised on a single O (one with 1 Hf and 2 Zr neighbours). Its energy is taken from the orbital that it empties, in the distorted cell with that orbital filled, since r²SCAN would spread it out, and moves with the valence-band top from r²SCAN to HSE06. The level (0/−2) takes more than one electron at once (negative U), and there the charge −1 lies 0.22 eV higher.", "At a charge of 0, it has 6 O at 1.87 to 2.16 Å, where Hf had 7 O at 2.04 to 2.25 Å (of which 1 O is now 2.85 Å away). At a charge of +2, it has 5 O at 1.84 to 2.18 Å, where Hf had 7 O at 2.04 to 2.25 Å (of which 2 O are now 2.58 to 3.31 Å away), and one O atom has moved 1.1 Å away from the defect's site, and two O have formed a bond of 1.50 Å. At a charge of −2, it has 3 O at 1.95 to 2.09 Å, where Hf had 7 O at 2.04 to 2.25 Å (of which 4 O are now 2.49 to 2.67 Å away). At a charge of +1 the defect has the localised hole. 64% of its orbital is on one O, with 18% in all on two more O nearby. The first O's bond to Hf, of 2.05 Å, lengthens by 0.07 Å, and its 2 bonds to Zr, of 2.07 to 2.12 Å, lengthen by between 0.07 and 0.13 Å. Farther out, two O at 2.61 to 2.74 Å move most, by 0.14 Å inwards.", "At a charge of −2 the defect can capture a hole from the valence-band top, which frees 3.51 eV. The atoms then move, by 1.7 amu^½ Å in mass-weighted distance, and give 1.06 eV to phonons, so the emission peaks at 2.45 eV. Of that relaxation, 0.31 eV is the correction for the cell's size, mostly for the ions' polarisation beyond it. The motion and its forces are only those within the cell. By the forces that set off that motion, the phonons' mean energy is 66 meV, and so the Huang–Rhys factor is 16. That makes the band 0.62 eV wide at half its height in the cold, and 0.67 eV at 300 K. The two states' parabolas cross 1.4 eV up, which is the classical barrier to capture without light. Any error in HSE06's gap passes into these energies. This capture is at the level (−1/−2), 3.51 eV above the valence-band top and 1.87 eV below the conduction-band bottom. That isn't among the levels above, since the state at a charge of −1 misses being stable by 0.22 eV where it comes nearest. In that state, with one unpaired electron and 45% of the atoms' spin on one Ge, it has 4 O at 1.87 to 2.37 Å, where Hf had 7 O at 2.04 to 2.25 Å (of which 3 O are now 2.36 to 2.70 Å away), and lies 0.3 Å off the site. Stiff modes rule the phonons' mean energy, so the Huang–Rhys factor is a lower bound. The hole is taken from its band's edge, though by this method it first traps itself in this crystal, by 0.35 eV, which would lower the zero-phonon line by as much. In our tests of an earlier version of this method in GaN, emission peaks were 0.15 to 0.9 eV too low, or 4 to 26% of its gap.", "By this method a hole also traps itself in the perfect crystal, by 0.35 eV, so no more than the rest of its depth binds it to the defect.", "These numbers aren't settled, and are only for information. Counted from the valence-band top, the runs put the level (+2/+1) at 0.63 eV.", "O₂ is taken as no richer than at 1000 K and 1 bar, and all else is at 0 K. With the Fermi level less than 0.03 eV above the valence-band top, or less than 0.95 eV below the conduction-band bottom, its energy is below zero, so it would form until it had pushed the Fermi level back.", "The charge +1 is stable by only 0.10 eV, which is within this method's error, so it may not be stable at all. HSE06 often makes so wide a gap too narrow, by a few tenths of an eV or, in the widest, by over 2 eV, so levels may lie further from one edge or both than is given, and one just inside the true gap may be missed. The edges' error also passes into the formation energies of charged states, and of those with a shallow or localised carrier.", "At a charge of +2, some of the holes are in a bond between the host's own O atoms. In r²SCAN the lowest such bond that we found in the perfect crystal, calculated likewise, has its own level (+2/0) 0.42 eV above the valence-band top.", "The chemical potentials rest on energies at 0 K in r²SCAN, by our DFT code, of the elements, the host and any competing phases, each relaxed within its symmetry and searched for lower magnetic states in small cells. Those phases were picked from lists of known and predicted crystals by earlier calculations and learned potentials' estimates, so one may have been missed. Unmeasured cells that seem to be only the host with a little of the guest weren't counted.", "The formation energy depends only on the difference between the two chemical potentials, and other pairs may give the same.", "Between the charges +2 and 0 this Ge's Bader charge changes by only 0.02 e, so the carriers that make that difference probably lie mostly on the host's atoms."], "on HSE06": ["Our DFT code then relaxed the perfect cell and five of the defect's structures in HSE06, on the same lattice. The perfect cell's atoms moved by up to 0.02 Å, which gained 0.10 eV, and the defect's structures were given the same moves beforehand. The valence-band top and the gap of 5.45 eV are HSE06's by our DFT code for the crystal's own cell, whose atoms were relaxed likewise, but on a k-mesh and with its symmetry kept. That widened the gap by 0.07 eV.", "At each structure's end our DFT code searched for a lower electronic state, with the net spin free. The atoms were held in that search, so it can miss a state that is lower only once they have moved. For the states that count it found none more than 0.03 eV lower.", "With r²SCAN, VASP also relaxed the states that are stable or nearly so in a larger supercell, of 144 atoms whose images lie 12.4 Å apart, and corrected them likewise. That changed their energies by +0.12 eV at +2, −0.01 eV at +1, +0.02 eV at 0, +0.02 eV at −1 and +0.01 eV at −2. HSE06 wasn't run in that cell, and its energies at those charges are given the same changes. Any other charge takes the change of the nearest one that was repeated without a trapped carrier. Where its own hole is spread and not trapped, that state takes the change of the one without it.", "As the Fermi level rises through the gap, the defect's charge goes from +2 to 0, then −2. (+2/0) lies 0.95 eV above the valence-band top and 4.50 eV below the conduction-band bottom. It takes more than one electron at once (negative U), and there the charge +1 lies 0.32 eV higher. (0/−2) lies 3.81 eV above the valence-band top and 1.64 eV below the conduction-band bottom. It takes more than one electron at once (negative U), and there the charge −1 lies 0.24 eV higher.", "Counting from the valence-band top, the study from r²SCAN's energies, in HSE06's gap of 5.38 eV on r²SCAN's structure, has (+2/+1) unsettled at 0.63 eV; (+1/0) at 0.83 eV; (0/−2) at 3.73 eV. That study's energy at a charge of +1 isn't plain r²SCAN's, whose self-interaction tends to spread a carrier. The trapped hole's energy is taken from its orbital, as calculated in the same structure without that carrier.", "At a charge of 0, it has 6 O at 1.85 to 2.18 Å, where Hf had 7 O at 2.05 to 2.25 Å (of which 1 O is now 2.86 Å away). At a charge of +2, it has 5 O at 1.80 to 2.21 Å, where Hf had 7 O at 2.05 to 2.25 Å (of which 2 O are now 2.67 to 3.34 Å away), and lies 0.3 Å off the site, and one O atom has moved 1.1 Å away from the defect's site, and two O have formed a bond of 1.44 Å. At a charge of −2, it has 3 O at 1.94 to 2.05 Å, where Hf had 7 O at 2.05 to 2.25 Å (of which 4 O are now 2.55 to 2.68 Å away), and lies 0.3 Å off the site.", "The defect's own relaxation in HSE06 gained 0.09 eV at +2, 0.03 eV at +1, 0.03 eV at 0, 0.07 eV at −1 and 0.03 eV at −2. With self-interaction taken out, the study in r²SCAN traps a hole 0.83 eV from the valence-band top, at a charge of +1. Methods can differ by half an eV or more on such a carrier, even on one structure.", "The following capture's numbers are only for information, and aren't settled, since one of its two states isn't counted as stable. At a charge of −2 the defect can capture a hole from the valence-band top, which frees 3.57 eV. The atoms then move, by 1.8 amu^½ Å in mass-weighted distance, and give 1.14 eV to phonons, so the emission peaks at 2.43 eV. Of that relaxation, 0.32 eV is the correction for the cell's size, mostly for the ions' polarisation beyond it. The motion and its forces are only those within the cell. By the forces that set off that motion, the phonons' mean energy is 67 meV, and so the Huang–Rhys factor is 17. That makes the band 0.65 eV wide at half its height in the cold, and 0.70 eV at 300 K. The two states' parabolas cross 1.3 eV up, which is the classical barrier to capture without light. Any error in HSE06's gap passes into these energies. This capture is at the level (−1/−2), 3.57 eV above the valence-band top and 1.88 eV below the conduction-band bottom. That isn't among the levels above, since the state at a charge of −1 misses being stable by 0.24 eV where it comes nearest. In that state, with one unpaired electron and 45% of the atoms' spin on one Ge, it has 3 O at 1.82 to 1.88 Å, where Hf had 7 O at 2.05 to 2.25 Å (of which 4 O are now 2.47 to 2.74 Å away), and lies 0.4 Å off the site.", "In the study in r²SCAN, but for the move of the valence-band top to HSE06's, the last hole at a charge of +2 is bound hardly more deeply, if at all, than one that traps itself in the perfect crystal, which gains 0.35 eV with its self-interaction avoided. So it may belong or pass to the host, and that charge may not be stable. HSE06 often makes so wide a gap too narrow, by a few tenths of an eV or, in the widest, by over 2 eV, so levels may lie further from one edge or both than is given, and one just inside the true gap may be missed.", "At a charge of +2, some of the holes are in a bond between the host's own O atoms. In HSE06 the lowest such bond that we found in the perfect crystal, calculated likewise, has its own level (+2/0) 0.58 eV above the valence-band top. To move two of the defect's holes into one far away would cost 0.73 eV at +2."], "on DD-RSH-CAM": ["Our DFT code then relaxed the perfect cell and five of the defect's structures in DD-RSH-CAM, on the same lattice. The perfect cell's atoms moved by up to 0.06 Å, which gained 0.20 eV, and the defect's structures were given the same moves beforehand. The valence-band top and the gap of 6.53 eV are DD-RSH-CAM's by our DFT code for the crystal's own cell, whose atoms were relaxed likewise, but on a k-mesh and with its symmetry kept. That widened the gap by 0.14 eV. DD-RSH-CAM's share of exact exchange falls from 100% at short range to 21% at long range, which is the inverse of the crystal's electronic permittivity, and is half way between at 0.3 Å. Where a band edge is made of d levels whose shell isn't full, DD-RSH-CAM's gap can be far too wide: by 1 to 3 eV in the monoxides from MnO to NiO (Liu et al., 2020, J. Phys.: Condens. Matter 32, 015502). In our tests it is 0.7 eV too wide in TiO₂, whose shell is empty, and in LiCoO₂, whose cobalt has no moment, it is 6.5 eV where HSE06 gives 4.2.", "At each structure's end our DFT code searched for a lower electronic state, with the net spin free. The atoms were held in that search, so it can miss a state that is lower only once they have moved. For the states that count it found none more than 0.03 eV lower.", "With r²SCAN, VASP also relaxed the states that are stable or nearly so in a larger supercell, of 144 atoms whose images lie 12.4 Å apart, and corrected them likewise. That changed their energies by +0.12 eV at +2, −0.01 eV at +1, +0.02 eV at 0, +0.02 eV at −1 and +0.01 eV at −2. DD-RSH-CAM wasn't run in that cell, and its energies at those charges are given the same changes. Any other charge takes the change of the nearest one that was repeated without a trapped carrier. Where its own hole is spread and not trapped, that state takes the change of the one without it.", "As the Fermi level rises through the gap, the defect's charge goes from +2 to 0, then −2. (+2/0) lies 1.68 eV above the valence-band top and 4.84 eV below the conduction-band bottom. It takes more than one electron at once (negative U), and there the charge +1 lies 0.23 eV higher. (0/−2) lies 4.56 eV above the valence-band top and 1.97 eV below the conduction-band bottom. It takes more than one electron at once (negative U), and there the charge −1 lies 0.24 eV higher.", "Counting from the valence-band top, the study from r²SCAN's energies, in HSE06's gap of 5.4 eV, has (+2/+1) unsettled at 0.63 eV; (+1/0) at 0.83 eV; (0/−2) at 3.73 eV. That puts (+1/0) 4.55 eV and (0/−2) 1.65 eV below HSE06's conduction-band bottom. That study's energy at a charge of +1 isn't plain r²SCAN's, whose self-interaction tends to spread a carrier. The trapped hole's energy is taken from its orbital, as calculated in the same structure without that carrier.", "At a charge of 0, it has 6 O at 1.85 to 2.28 Å, where Hf had 7 O at 2.05 to 2.26 Å (of which 1 O is now 2.88 Å away). At a charge of +2, it has 5 O at 1.80 to 2.25 Å, where Hf had 7 O at 2.05 to 2.26 Å (of which 2 O are now 2.73 to 3.32 Å away), and lies 0.3 Å off the site, and one O atom has moved 1.1 Å away from the defect's site, and two O have formed a bond of 1.42 Å. At a charge of −2, it has 3 O at 1.91 to 1.99 Å, where Hf had 7 O at 2.05 to 2.26 Å (of which 4 O are now 2.64 to 2.73 Å away), and lies 0.3 Å off the site.", "The defect's own relaxation in DD-RSH-CAM gained 0.17 eV at +2, 0.08 eV at +1, 0.09 eV at 0, 0.15 eV at −1 and 0.08 eV at −2. With self-interaction taken out, the study in r²SCAN traps a hole 0.83 eV from the valence-band top, at a charge of +1. Methods can differ by half an eV or more on such a carrier, even on one structure.", "The following capture's numbers are only for information, and aren't settled, since one of its two states isn't counted as stable. At a charge of −2 the defect can capture a hole from the valence-band top, which frees 4.32 eV. The atoms then move, by 1.8 amu^½ Å in mass-weighted distance, and give 1.17 eV to phonons, so the emission peaks at 3.15 eV. Of that relaxation, 0.32 eV is the correction for the cell's size, mostly for the ions' polarisation beyond it. The motion and its forces are only those within the cell. By the forces that set off that motion, the phonons' mean energy is 70 meV, and so the Huang–Rhys factor is 17. That makes the band 0.67 eV wide at half its height in the cold, and 0.72 eV at 300 K. The two states' parabolas cross 2.1 eV up, which is the classical barrier to capture without light. Any error in DD-RSH-CAM's gap passes into these energies. This capture is at the level (−1/−2), 4.32 eV above the valence-band top and 2.21 eV below the conduction-band bottom. That isn't among the levels above, since the state at a charge of −1 misses being stable by 0.24 eV where it comes nearest. In that state, with one unpaired electron and 48% of the atoms' spin on one Ge, it has 3 O at 1.81 to 1.85 Å, where Hf had 7 O at 2.05 to 2.26 Å (of which 4 O are now 2.51 to 2.77 Å away), and lies 0.4 Å off the site.", "In the study in r²SCAN, but for the move of the valence-band top to HSE06's, the last hole at a charge of +2 is bound hardly more deeply, if at all, than one that traps itself in the perfect crystal, which gains 0.35 eV with its self-interaction avoided. So it may belong or pass to the host, and that charge may not be stable.", "At a charge of +2, some of the holes are in a bond between the host's own O atoms. In DD-RSH-CAM the lowest such bond that we found in the perfect crystal, calculated likewise, has its own level (+2/0) 1.29 eV above the valence-band top. To move two of the defect's holes into one far away would cost 0.78 eV at +2."]}, "run_times": ["HSE06 single point, with a search for lower states, in our DFT code, 2 runs (72 atoms): 516 to 518 s each on 8 vCPUs (AMD EPYC).", "HSE06 relaxation, with a search for lower states, in our DFT code, 6 runs (72 atoms): 307 to 1,562 s each on 8 vCPUs (AMD EPYC, Intel Xeon).", "HSE06 band edges of the host in our DFT code (12 atoms): 26 s on 16 vCPUs (AMD EPYC).", "HSE06 relaxation of the host's own cell in our DFT code (12 atoms): 180 s on 8 vCPUs (Intel Xeon).", "HSE06 band edges of the host in our DFT code (12 atoms): 40 s on 8 vCPUs (AMD EPYC).", "DD-RSH-CAM single point, with a search for lower states, in our DFT code, 2 runs (72 atoms): 738 to 1,003 s each on 8 vCPUs (AMD EPYC).", "DD-RSH-CAM relaxation, with a search for lower states, in our DFT code, 6 runs (72 atoms): 609 to 3,643 s each on 8 vCPUs (AMD EPYC, Intel Xeon).", "DD-RSH-CAM band edges of the host in our DFT code (12 atoms): 32 s on 16 vCPUs (AMD EPYC).", "DD-RSH-CAM relaxation of the host's own cell in our DFT code (12 atoms): 278 s on 8 vCPUs (Intel Xeon).", "DD-RSH-CAM band edges of the host in our DFT code (12 atoms): 132 s on 8 vCPUs (AMD EPYC).", "HSE06 single point of a reference in our DFT code, 2 runs (2 atoms): 20 to 61 s each on 8 vCPUs (AMD EPYC).", "r²SCAN single point, with a search for lower states, in our DFT code, 5 runs (72 atoms): 38 to 152 s each on 8 vCPUs (AMD EPYC, Intel Xeon).", "r²SCAN single point of a reference in our DFT code, 2 runs (2 atoms): 4 to 7 s each on 8 vCPUs (AMD EPYC).", "G₀W₀ of the host in our DFT code (12 atoms): 14 s on 16 vCPUs (AMD EPYC).", "G₀W₀ of a doped supercell in our DFT code, 2 runs (72 atoms): 141 to 143 s each on 16 vCPUs (Intel Xeon)."]}